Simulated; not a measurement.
{"formula": "RaReN3", "space_group": "C2/c", "property": "electric field gradients and quadrupole couplings", "method": {"name": "r²SCAN", "program": "dft", "known_error": "In our tests on 74 crystals, 83 quadrupole couplings of various elements lay typically 10% from the measured ones, and within 25% four times in five, though small ones can be far off."}, "notes": ["The gradients are for atoms at rest. Vzz is the tensor's principal value of largest size. A coupling is the size of eQVzz/h, for the isotope's tabulated quadrupole moment Q (Stone, IAEA, INDC(NDS)-0833, 2021). A site's number counts its element's sites in the structure's order. The gradients are calculated with harder PAW data than usual, which can change the gradients at elements other than Re by about a tenth.", "Spin–orbit coupling is left out, which can move the gradients at and beside Re. In our tests it moved some heavy elements' by next to nothing, and Bi's in Bi₂Se₃ by over half.", "The remaining notes are on the crystal's structure and ground state.", "Nearly all the compounds of Ra from which the hull is built are copies of like elements' compounds, so a missing competing phase is likelier than usual.", "The gap in r²SCAN is typically 20 to 30% too narrow, by our tests."], "caution": "Some of these results are doubtful; see the notes after them.", "structure": {"cell": {"a": 11.233, "b": 11.822, "c": 6.057, "beta": 99.55}, "sites": [["Ra", "4e", 0, 0.1034, 0.25], ["Ra", "4e", 0, 0.6707, 0.25], ["Re", "8f", 0.2141, 0.4187, 0.2645], ["N", "8f", 0.1298, 0.1057, 0.6902], ["N", "8f", 0.139, 0.2922, 0.1942], ["N", "8f", 0.1643, 0.4815, 0.5232]], "relaxed_in": "r²SCAN", "starting_structure": "a guess, made by putting other elements into another crystal's structure, with its cell estimated from like compounds, by learned potentials and a fit to DFT's volumes"}, "values": {"sites": {"Ra1": {"Vzz_1e21_V_per_m2": 24.9, "asymmetry": 0.77}, "Ra2": {"Vzz_1e21_V_per_m2": 18.6, "asymmetry": 0.03}, "Re": {"Vzz_1e21_V_per_m2": 9.28, "asymmetry": 0.46, "Vzz_axis": "at 29° to its shortest bond (to N)", "isotope": "187Re", "quadrupole_coupling_size_MHz": 435, "highest_NQR_line_MHz": 126}, "N1": {"Vzz_1e21_V_per_m2": 4.06, "asymmetry": 0.63, "isotope": "14N", "quadrupole_coupling_size_MHz": 2.01, "highest_NQR_line_MHz": 1.82}, "N2": {"Vzz_1e21_V_per_m2": -3.72, "asymmetry": 0.96, "isotope": "14N", "quadrupole_coupling_size_MHz": 1.84, "highest_NQR_line_MHz": 1.82}, "N3": {"Vzz_1e21_V_per_m2": 1.54, "asymmetry": 0.79, "isotope": "14N", "quadrupole_coupling_size_MHz": 0.762, "highest_NQR_line_MHz": 0.722}}}, "ground_state": {"method": "r²SCAN", "program": "dft", "energy_above_hull_meV_per_atom": 0, "magnetic_order": "none"}, "notes_on_the_results": {"notes": ["By Löwdin's projections, Re's d orbitals hold 5.04 electrons, and dxy + dx²−y² − (dxz + dyz)/2 − dz² is −0.02, with z along the axis of Vzz. These counts move charge from anions to cations, so they compare only between sites with like neighbours, and to about 0.03 electron. A positive imbalance makes Vzz more positive, but uneven p orbitals, which aren't counted, often outweigh it.", "Where the asymmetry is near 1, Vzz's sign and axis say little."]}, "run_times": {"this_property": ["r²SCAN single point with electric field gradients (20 atoms, 96 k-points, 800 eV cutoff): 34 s on 16 vCPUs (Intel Xeon).", "r²SCAN single point (20 atoms, 96 k-points): 31 s on 16 vCPUs (Intel Xeon).", "Together these used 17 vCPU-minutes."]}}